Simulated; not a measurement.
{"formula": "Cs2VBr5Cl", "space_group": "Fmm2", "property": "effective masses", "method": {"name": "r²SCAN+U+rVV10 without spin–orbit coupling or phonons, as the bare bands' conductivity masses, averaged over each edge's carriers at 300 K", "program": "The DFT code and BoltzTraP2 26.3.1", "known_error": "We have no test on magnets, whose masses depend strongly on the functional and the U."}, "notes": ["A carrier's mass is the harmonic mean over directions.", "The distance to the next band is the least at one k-point, among the states within 0.1 eV of the edge.", "The masses are averaged over magnetic domains.", "A density-of-states mass is that of one band with both spins which would hold as many carriers.", "The moments are held in their order, which a real crystal may have lost at 300 K. Another order, even of nearly the same energy, can halve or double a heavy mass.", "These masses can depend strongly on the U, and with the same U two codes differed by a quarter in one of our tests. Real carriers in such a crystal may hop as small polarons, which are left out.", "Coordinates of k are in the reciprocal axes of the conventional cell.", "The remaining notes are on the crystal's structure and ground state.", "In our tests on five chlorides and bromides, the gap in r²SCAN with a U was up to 1.5 eV too narrow.", "r²SCAN+U+rVV10 can choose the wrong magnetic order, or give one to a crystal that really has none.", "A U can give moments to a compound with one d electron that really has none, as it does the metal SrVO₃, and VO₂, whose ions really pair.", "With a U, an order of the d orbitals can distort a crystal far more than it really does."], "caution": "Some of these results are doubtful; see the notes after them.", "structure": {"cell": {"a": 10.457, "b": 10.623, "c": 10.46}, "sites": [["Cs", "8b", 0.25, 0.25, 0], ["V", "4a", 0, 0, 0.2475], ["Br", "4a", 0, 0, 0.4852], ["Br", "8c", 0, 0.2363, 0.2497], ["Br", "8d", 0.238, 0, 0.2502], ["Cl", "4a", 0, 0, 0.0277]], "relaxed_in": "r²SCAN+U+rVV10 (U = 1 eV on V)", "starting_structure": "a calculated one from the Alexandria database"}, "values": {"electron_mass_mₑ": 2.3, "electron_masses_by_direction_mₑ": {"along a": 1.8, "along c": 1.9, "along b": 5.2}, "electron_density_of_states_mass_mₑ": 1.4, "effective_density_of_conduction_states_at_300_K_per_cm3": 4.4e+19, "conduction_bottom_at": "zone-boundary point k = (0, 1, 0)", "distance_to_the_next_conduction_band_of_its_spin_eV": 0.17, "distance_to_the_conduction_bottom_of_the_other_spin_eV": 0.92, "hole_mass_mₑ": 1.5, "hole_masses_by_direction_mₑ": {"along b": 0.95, "along a": 1.0, "along c": 32}, "hole_density_of_states_mass_mₑ": 2.7, "effective_density_of_valence_states_at_300_K_per_cm3": 1.1e+20, "valence_top_at": "Γ", "distance_to_the_next_valence_band_of_its_spin_eV": 0.02, "distance_to_the_valence_top_of_the_other_spin_eV": 0.0}, "ground_state": {"method": "r²SCAN+U+rVV10", "program": "dft", "energy_above_hull_meV_per_atom": 8, "magnetic_order": "ferromagnetic", "kind_of_order_is_decided_in_this_method": false}, "notes_on_the_results": {"notes": ["The gap of these bands, 0.73 eV, is well under HSE06's, 1.62, but HSE06 can overstate the gaps of such compounds, so either may be the nearer.", "The remaining notes are on the crystal's structure and ground state.", "The crystal's relaxation began in space group I4mm with 9 atoms in the primitive cell, and didn't keep that symmetry.", "The magnetic order is undecided, since the lowest states are too close to rank with confidence. The spins lie 7.4 Å or more apart and hardly couple, so they would be paramagnetic at all but the lowest temperatures.", "The gap depends on the order: in r²SCAN+U+rVV10 and on the same k-points, another state, with opposed spins and no net moment, has a gap that is 0.14 eV wider."]}, "run_times": {"this_property": ["r²SCAN+U+rVV10 single point with band energies, 5 runs (9 atoms, 128 k-points, spin-polarised): from 28 s (bands at 63 k-points) to 68 s (bands at 259 k-points) on 16 vCPUs, summing to 4.5 min.", "BoltzTraP2, band interpolation and Boltzmann transport (9 atoms, 15 bands, 582 irreducible k-points): 9 s on 4 vCPUs (AMD EPYC).", "Together these used 73 vCPU-minutes."]}}